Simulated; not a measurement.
{"formula": "MnSb3", "space_group": "Pnma", "property": "relaxed structure and formation energy", "method": {"name": "r²SCAN", "program": "dft", "known_error": "On magnetic metals in our tests, it missed measured formation enthalpies by 0.08 eV per atom and volumes by 2% on average. Its competing phases and elements may have used any of our builds. Put on one zero, their energies agreed within 0.13 meV per atom in nine of ten, but about one magnetic run in fifty ended in another state."}, "notes": ["The values with spin–orbit coupling rest on a further run, with no atom moved and the spins started along c. All the others leave it out.", "The hull is built from a list of measured and predicted phases of these elements, in the same method. Most of those were relaxed by a learned potential and then loosely by DFT, which in a few left the potential's cell as it was.", "In our tests the cohesive energies of 22 transition metals missed by 0.4 eV per atom on average, and a compound carries its elements' errors in proportion.", "The states at the Fermi level are averaged over about 0.1 eV.", "A label such as Sb1 counts that element's sites, in the structure's order.", "r²SCAN can give a metal moments that are too large, or that the real one lacks, and can choose the wrong order."], "caution": "Some of these results are doubtful; see the notes after them.", "values": {"formation_energy_eV_per_atom": -0.039, "energy_above_hull_meV_per_atom": 79, "cohesive_energy_eV_per_atom": 2.75, "band_gap_eV": 0.0, "states_at_fermi_level_per_eV_per_atom": 0.35, "unenhanced_sommerfeld_coefficient_mJ_per_K2_per_mol_of_atoms": 0.82, "density_g_per_cm3": 6.3, "volume_Å3_per_atom": 27.67, "magnetic_order": "ferromagnetic", "kind_of_order_is_decided_in_this_method": true, "net_moment_μB_per_formula_unit": 3.68, "formation_energy_with_spin_orbit_eV_per_atom": -0.039, "band_gap_with_spin_orbit_eV": 0.0, "states_at_fermi_level_with_spin_orbit_per_eV_per_atom": 0.36, "dimensions_of_bonding": 3, "is_polar": false, "nearest_neighbours_Å": {"Mn–Sb": 2.75}, "neighbours": {"Mn": "6 Sb (1 at 2.75, 2 at 2.77 and 3 at 2.78 Å) [octahedron, angles 80 to 100°]", "Sb1": "1 Mn at 2.78 Å and 3 Sb (1 at 2.87 and 2 at 2.90 Å)", "Sb2": "3 Mn (1 at 2.75 and 2 at 2.78 Å) and 1 Sb at 2.88 Å", "Sb3": "2 Mn at 2.77 Å and 2 Sb at 2.87 and 2.88 Å"}, "lowest_mixture_of_other_formulas": [{"formula": "MnSb", "space_group": "P6_3/mmc", "share_of_atoms": 0.5, "formation_energy_eV_per_atom": -0.235, "structure_is_from": "the Materials Project"}, {"formula": "Sb", "share_of_atoms": 0.5}], "energy_above_that_mixture_meV_per_atom": 79}, "structure": {"cell": {"a": 18.327, "b": 4.245, "c": 5.692}, "sites": [["Mn", "4c", 0.1622, 0.25, 0.1799], ["Sb", "4c", 0.0188, 0.25, 0.3371], ["Sb", "4c", 0.2967, 0.25, 0.9666], ["Sb", "4c", 0.3797, 0.25, 0.3968]], "relaxed_in": "r²SCAN", "before_relaxation": {"source": "a guess, made by putting other elements into a known structure and scaling its cell", "space_group": "Pnma", "cell": {"a": 17.133, "b": 3.511, "c": 5.714}, "sites": [["Mn", "4c", 0.15, 0.25, 0.1493], ["Sb", "4c", 0.0126, 0.25, 0.3539], ["Sb", "4c", 0.2934, 0.25, 0.9778], ["Sb", "4c", 0.382, 0.25, 0.3213]]}}, "notes_on_the_results": {"notes": ["DFT reaches this structure both by itself and after a learned potential has taken the relaxation's first steps. No distortion of lower symmetry was looked for, except any that an order of spins or orbitals brings, so the crystal may be unstable against one.", "The crystal's relaxation moved far from the starting structure.", "The formation energy is relative to antiferromagnetic δ-Mn (lower in r²SCAN than its usual form) and rhombohedral Sb.", "Another structure of this formula, one built by analogy with a form of FeSb₃, in space group Im-3, lies 24 meV per atom below the crystal. That structure has a formation energy of −0.062 eV per atom and 27.9 Å³ per atom, and is listed with 16 atoms in its primitive cell. On its own mesh of k-points, that structure's gap is zero in r²SCAN (a full calculation may find another magnetic order, and a gap that differs by about 1 eV)."]}, "run_times": {"relaxation_and_ground_state": ["The learned potential PET-OMat, first guess at the structure, which DFT may not use (16 atoms): 13 s on 4 vCPUs (AMD EPYC).", "r²SCAN single point, 2 runs (16 atoms, 24 k-points, spin-polarised): 13 to 17 s each on 4 vCPUs (Intel Xeon).", "r²SCAN single point, 22 runs (spin-polarised): from 10 s (16 atoms, 128 k-points, light settings) to 1.8 min (64 atoms, 32 k-points, light settings) on 16 vCPUs, summing to 14 min.", "r²SCAN relaxation, 8 runs (spin-polarised): from 10 s (16 atoms, 40 k-points, 4 steps) to 2.6 min (64 atoms, 27 k-points, 6 steps) on 16 vCPUs, summing to 9.1 min.", "r²SCAN single point with band energies (16 atoms, 256 k-points, bands at 128 k-points, spin-polarised): 46 s on 16 vCPUs (AMD EPYC).", "r²SCAN single point with density of states (16 atoms, 50 k-points, 400-point k-mesh for the density of states, spin-polarised): 43 s on 16 vCPUs (Intel Xeon).", "r²SCAN+SOC single point with density of states (16 atoms, 50 k-points, 400-point k-mesh for the density of states): 3.2 min on 16 vCPUs (Intel Xeon).", "Together these used 7.4 vCPU-hours."]}}